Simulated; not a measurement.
{"formula": "Sc5Cu3", "space_group": "P4/mmm", "property": "a calculation that gave no result", "of": {"calculation": "magnetocrystalline anisotropy", "settings": {"functional": "r2SCAN", "self-consistent": false}}, "method": {"name": "magnetocrystalline anisotropy, for the crystal as relaxed in r²SCAN", "program": "dft"}, "notes": ["The remaining notes are on the crystal's structure and ground state.", "r²SCAN can give a metal moments that are too large, or that the real one lacks, and can choose the wrong order."], "caution": "The crystal's structure or ground state is in some doubt; see the notes after the results.", "structure": {"cell": {"a": 3.231, "c": 14.661}, "sites": [["Sc", "1a", 0, 0, 0], ["Sc", "2g", 0, 0, 0.22], ["Sc", "2h", 0.5, 0.5, 0.3904], ["Cu", "1b", 0, 0, 0.5], ["Cu", "2h", 0.5, 0.5, 0.1111]], "relaxed_in": "r²SCAN", "starting_structure": "a calculated one from the Alexandria database"}, "ground_state": {"method": "r²SCAN", "program": "dft", "energy_above_hull_meV_per_atom": 48, "magnetic_order": "antiferromagnetic", "kind_of_order_is_decided_in_this_method": false}, "notes_on_the_results": {"notes": ["The anisotropy is not settled, since the spins' response to spin–orbit coupling could not be solved.", "The remaining notes are on the crystal's structure and ground state.", "The magnetic order is undecided, since the lowest states are too close to rank with confidence."]}, "run_times": {"this_calculation": ["r²SCAN single point with force-theorem magnetic anisotropy, stopped by an error (16 atoms, 144 k-points, spin-polarised): 2.0 min on 16 vCPUs (AMD EPYC)."]}}